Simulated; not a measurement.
{"formula": "C9H11ClCuN6", "space_group": "Pmn2_1", "property": "effective masses", "method": {"name": "r²SCAN+rVV10 without spin–orbit coupling or phonons, as the bare bands' conductivity masses, averaged over each edge's carriers at 300 K", "program": "The DFT code and BoltzTraP2 26.3.1", "known_error": "We have no test on magnets or on bands as narrow as its electrons' and holes', whose masses depend strongly on the functional, and whose real carriers often hop as small polarons."}, "notes": ["A carrier's mass is the harmonic mean over directions.", "The distance to the next band is the least at one k-point, among the states within 0.1 eV of the edge.", "The moments are held in their order, which a real crystal may have lost at 300 K. Another order, even of nearly the same energy, can halve or double a heavy mass.", "Values are capped at 50 mₑ. A heavier mass is only rough, and the interpolation's noise can make it far too light.", "The remaining notes are on the crystal's structure and ground state.", "r²SCAN binds monovalent Cu in halides too weakly against divalent Cu and the metal, by 0.3 to 0.5 eV for each Cu atom in our tests against measurement. So it makes the real CuCl, CuBr and CuI unstable, and halides with less Cu too stable.", "Without a U, the gap in r²SCAN+rVV10 of a compound with moments on an open d shell can be several times too narrow.", "r²SCAN+rVV10 can choose the wrong magnetic order, or give one to a crystal that really has none."], "caution": "Some of these results are doubtful; see the notes after them.", "structure": {"cell": {"a": 13.534, "b": 6.072, "c": 7.02}, "sites": [["Cu", "2a", 0, 0.1819, -0.0036], ["C", "2a", 0, 0.5679, 0.2264], ["C", "2a", 0, 0.6836, 0.9349], ["C", "2a", 0, 0.7937, 0.2285], ["C", "4b", 0.1943, 0.6948, 0.5435], ["C", "4b", 0.2079, 0.0225, 0.0961], ["C", "4b", 0.2106, 0.3614, 0.0009], ["N", "2a", 0, 0.5003, 0.0406], ["N", "2a", 0, 0.8652, 0.0432], ["N", "4b", 0.1498, 0.1838, 0.0346], ["N", "4b", 0.1977, 0.9095, 0.6039], ["H", "2a", 0, 0.4502, 0.3419], ["H", "2a", 0, 0.6846, 0.7813], ["H", "2a", 0, 0.9088, 0.3461], ["H", "4b", 0.1269, 0.6012, 0.5368], ["H", "4b", 0.1377, 1.0061, 0.6364], ["H", "4b", 0.1842, 0.8601, 0.138], ["H", "4b", 0.182, 0.5148, 0.9475], ["Cl", "2a", 0, 0.1967, 0.6348]], "relaxed_in": "r²SCAN+rVV10", "starting_structure": "a measured one from the Crystallography Open Database"}, "values": {"electron_mass_mₑ": "over 50", "electron_masses_by_direction_mₑ": {"along b": "over 50", "along c": "over 50", "along a": "over 50"}, "electron_density_of_states_mass_mₑ": 20, "effective_density_of_conduction_states_at_300_K_per_cm3": 2.3e+21, "distance_to_the_next_conduction_band_of_its_spin_eV": 0.0, "hole_mass_mₑ": 5.4, "hole_masses_by_direction_mₑ": {"along b": 1.9, "along c": "over 50", "along a": "over 50"}, "hole_density_of_states_mass_mₑ": 9.0, "effective_density_of_valence_states_at_300_K_per_cm3": 6.8e+20, "distance_to_the_next_valence_band_of_its_spin_eV": 0.0}, "ground_state": {"method": "r²SCAN+rVV10", "program": "dft", "energy_above_hull_meV_per_atom": 191, "magnetic_order": "antiferromagnetic"}, "notes_on_the_results": {"notes": ["Electrons: 290 mₑ along b, 350 along c and 450 along a, with a harmonic mean of 350. Their density-of-states mass, with all bands and valleys, is 20.0 mₑ. Two bands of one spin meet at the edge.", "Holes: 1.90 mₑ along b, 55 along c and 160 along a, with a harmonic mean of 5.45. Their density-of-states mass, with all bands and valleys, is 9.04 mₑ. At the edge's own wavevector, the next band of its spin lies 0.01 eV lower. Among the states within 0.1 eV of the edge, that vertical distance falls to zero.", "The gap of these bands, 1.92 eV, is well under HSE06's, 3.86, but HSE06 can overstate the gaps of such compounds, so either may be the nearer.", "The magnetic cell is twice as large as the crystal's primitive cell. That folds the bands, so the next band can be the same one, brought from another wavevector.", "The remaining notes are on the crystal's structure and ground state.", "Its volume ends 5% smaller than in the measured structure from which it began. The calculation leaves out thermal and zero-point expansion."]}, "run_times": {"this_property": ["r²SCAN+rVV10 single point with band energies, 6 runs (112 atoms, 32 k-points, spin-polarised): from 76 s (bands at 2 k-points) to 16 min (bands at 320 k-points) on 16 vCPUs (AMD EPYC), summing to 42 min.", "BoltzTraP2, band interpolation and Boltzmann transport (112 atoms, 20 bands, 148 irreducible k-points): 4 s on 4 vCPUs (AMD EPYC).", "Together these used 11 vCPU-hours."]}}